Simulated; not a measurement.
{"material": "perovskite CaHfO₃, as a (110) film at 0% biaxial strain", "wanted": "its permittivity, soft modes and gap, as a capacitor's dielectric", "series": ["perovskite CaMO₃, as a (110) film at 0% biaxial strain: M changes", "perovskite CaHfO₃, as a (hkl) film at 0% biaxial strain: the film's plane changes", "perovskite AHfO₃, as a (110) film at 0% biaxial strain: A changes", "perovskite CaHfO₃, as a (110) film under biaxial strain: the strain changes"], "method": "Plane-wave PAW DFT in VASP 6.6.1 (a patched build, r10), at 0 K and without spin, in a neutral periodic cell, Ca₄Hf₄O₁₂. It has a cutoff of 600 eV, mostly the GW potentials, a correction for Pulay stress, and 16 k-points, moved a quarter of a step off Γ. The learned potential PET-MAD searched for distortions from 34 shaken starts, in 2 orientations, and PBEsol relaxed its lowest 3 minima and went on from the lowest. Each functional relaxed the atoms and the lattice itself, and went on downhill wherever a vibration at Γ was unstable, alone or with a strain, whose stiffness was taken from the learned potential. So only distortions with this cell's period were tried. The film is a bulk cell with no surfaces, which can stretch and shear out of its plane. Its strain is counted from the stress-free cell's lattice in the same functional, made cubic at its own volume, and is positive in tension. Force constants are by central differences: along all 57 directions in PBEsol, and along the soft and polar ones (10 in r²SCAN+rVV10 and 11 in the LDA) in the others, with PBEsol's between the rest. Optical permittivities and Born charges are by perturbation theory, which VASP doesn't have for meta-GGAs. So each permittivity that is labelled r²SCAN+rVV10 has that functional's structure and forces, but PBEsol's optical part and Born charges on that structure. For fields of 1 MV/cm, the atoms are relaxed at fixed strain under the field's forces on their zero-field Born charges, with the symmetry that the field leaves. Gaps are on a finer mesh through Γ. A hybrid's is for the r²SCAN+rVV10 structure, as PBEsol's gap there plus the hybrid's change from it on a coarse mesh. The dielectric-dependent hybrid is PBE0 with its share of exact exchange set to 1 over PBEsol's mean optical permittivity there.", "definitions": "Permittivities are relative and at fixed strain, for one domain with classical ions at 0 K, and have no part from moving walls, hopping defects or carriers. a, b and c are the conventional axes of the ideal perovskite structure, as this cell deforms them. Where it shears them, values along a, b and c are along the three perpendicular directions that lie nearest to them. A mean is a third of the trace. A numerical range is for every force constant being 0.1 eV/Å² stiffer or softer, and a permittivity is given as over a value where a direction that carries a dipole is too flat to resolve. The permittivity between two fields is the change in electric displacement over the change in field, each applied to the relaxed cell. An axis's soft mode is the lowest transverse vibration that gives at least a tenth of the ions' permittivity along it, or else the one that gives most. Where several give about a tenth, a slight change in the forces can change which that is. Even with no strain, a film's plane can split equal vibrations, and so their share. Vibrations within 5 per cm of each other count as one. A negative frequency is an imaginary one. A polar distortion is one that allows a polarisation which the ions on their ideal sites wouldn't, and may be only a dopant's off-centring. Shifts are from the nearest ideal sites, less the anions' mean shift. Their polarisation has no part from the electrons, and includes that of the atoms that move around a dopant or vacancy, which isn't ferroelectricity. Space groups hold within 0.012 Å, and coordinations are Hoppe's effective ones. A cell's framework is the bonds of the cations on Hf's sites, up to 1.3 times each one's mean length. The cell counts as its phase while it keeps most of the ideal framework's bonds, gains few others, and keeps roughly its shape, so it may be tilted, distorted, or rebuilt around a dopant.", "known_errors": ["Against measurements, where the first method is judged by marks that were set beforehand. In these checks alone, a cell with any polar distortion counts as having a 1/ε of 0, since none of the measured crystals is ferroelectric.", "1/ε of zirconates, hafnates, scandates and like perovskites at room temperature, in r²SCAN+rVV10, PBEsol and the LDA: 22 values are off by a mean 10%, 13% and 11%, or with signs −2.5%, −8% and −2.3% (mark 20%). That passes.", "1/ε between undoped oxides or their axes, in r²SCAN+rVV10, PBEsol and the LDA: 20 changes are off by 23%, 24% and 26% of their mean size (mark 50%); the sign is right in 20, 20 and 20 of 20 (mark 80%). That passes. Scored again afterwards, with each polar cell's own permittivity: 20 changes are off by 24%, 26% and 26% of their mean size; the sign is right in 20, 19 and 20 of 20.", "Anatase's soft mode under strain, with no measurement on strained rutile, in r²SCAN+rVV10, PBEsol and the LDA: 3 changes are off by 113%, 121% and 62% of their mean size (mark 50%); the sign is right in 3, 3 and 3 of 3 (mark 100%). That misses.", "The permittivity in a field has no check against measurements for such oxides.", "Undoped oxides' soft modes at room temperature, in r²SCAN+rVV10, PBEsol and the LDA: 11 values are off by a mean 17%, 27% and 15%, or with signs −14%, −27% and −9% (mark 15%). That misses.", "Lattice constants from rutile to RuO₂, IrO₂ and SnO₂, in r²SCAN+rVV10, PBEsol and the LDA: 6 changes are off by 10%, 17% and 16% of their mean size (mark 20%); the sign is right in 6, 6 and 6 of 6 (mark 100%). That passes.", "Undoped oxides' lattice constants at room temperature, in r²SCAN+rVV10, PBEsol and the LDA: 12 values are off by a mean 0.2%, 0.3% and 1.2%, or with signs −0.2%, −0.3% and −1.2% (mark 0.5%). That passes.", "Undoped oxides' optical permittivity, which for the first method is PBEsol's on its structure, in r²SCAN+rVV10, PBEsol and the LDA: 7 values are off by a mean 15%, 16% and 15%, or with signs 15%, 16% and 15% (mark 10%). That misses.", "Undoped oxides' gaps, mostly optical ones, in HSE06, the dielectric-dependent hybrid, r²SCAN+rVV10, PBEsol and the LDA: 18 values are off by a mean 8%, 6%, 29%, 42% and 40%, or with signs −2.6%, 3.0%, −29%, −42% and −40% (mark 10%); 11 changes are off by 38%, 20%, 38%, 48% and 43% of their mean size (mark 50%); the sign is right in 10, 11, 10, 9 and 10 of 11 (mark 80%). That passes.", "A ferroelectric cell's permittivity is that of one frozen domain. So a dopant or strain that makes it more polar can lower it here, and yet raise it at room temperature, by bringing the Curie point nearer. No such permittivity has a check against measurements.", "A finer k-mesh moved a soft mode's force constant by up to 0.1 eV/Å² in rutile, anatase and SrTiO₃, which is about 3% of a permittivity of 100, and 30% of one of 1,000. Equivalent axes can differ by as much. Four cases were repeated whole on finer meshes, which moved their gaps by under 1%.", "In the first 63 repeats in Quantum ESPRESSO, with other potentials, PBEsol's 1/ε differed by a median 3%. Soft crystals differed more: KTaO₃'s permittivity was about 330 here and 2,500 there, and BaO's 109 and 75.", "The learned potential slightly favours polar forms. Of the first 135 cells that were searched again from another seed, two ended lower, by 1 and 4 meV per formula unit. "], "static_permittivity_normal_to_the_film": {"r²SCAN+rVV10": 31.5, "PBEsol": 36.9, "LDA": 35.0}, "static_permittivity_along_a_b_c": {"r²SCAN+rVV10": [24.0, 37.8, 23.7], "PBEsol": [26.2, 45.6, 25.9], "LDA": [24.5, 43.4, 24.1]}, "mean_static_permittivity": {"r²SCAN+rVV10": 28.5, "PBEsol": 32.5, "LDA": 30.7}, "principal_static_permittivities": {"r²SCAN+rVV10": [23.0, 24.5, 37.9], "PBEsol": [25.0, 26.9, 45.7], "LDA": [23.3, 25.1, 43.6]}, "optical_permittivity_along_a_b_c": {"PBEsol on the r²SCAN+rVV10 structure": [4.46, 4.39, 4.46], "PBEsol": [4.46, 4.39, 4.46], "LDA": [4.5, 4.42, 4.5]}, "normal to the film": {"static_permittivity's_numerical_range": {"r²SCAN+rVV10": [30.1, 33.2], "PBEsol": [34.7, 39.8], "LDA": [33.0, 37.6]}, "permittivity_between_fields_of_±1_MV_per_cm": {"r²SCAN+rVV10": 31.3, "PBEsol": 36.9, "LDA": 34.9}, "polarisation_gained_in_each_field_uC_per_cm2": {"r²SCAN+rVV10": [2.68, 2.68], "PBEsol": [3.18, 3.18], "LDA": [3.0, 3.0]}, "energy_stored_in_each_field_J_per_cm3": {"r²SCAN+rVV10": [1.33, 1.33], "PBEsol": [1.58, 1.58], "LDA": [1.5, 1.5]}}, "soft_mode_along_a_b_c_per_cm": {"r²SCAN+rVV10": [189, 88, 189], "PBEsol": [180, 80, 180], "LDA": [183, 82, 183]}, "its_share_of_the_ions'_permittivity": {"r²SCAN+rVV10": [0.22, 0.31, 0.22], "PBEsol": [0.24, 0.41, 0.24], "LDA": [0.24, 0.42, 0.24]}, "the_cell's_lowest_and_highest_optical_vibration_per_cm": {"PBEsol": [80, 793]}, "gap_eV": {"r²SCAN+rVV10": 4.99, "PBEsol": 4.39, "LDA": 4.36, "HSE06": 6.11, "dielectric-dependent hybrid": 6.63}, "dielectric-dependent_hybrid's_share_of_exact_exchange": 0.225, "space_group": {"r²SCAN+rVV10": "P-1", "PBEsol": "P-1", "LDA": "P-1"}, "a_b_c_A": {"r²SCAN+rVV10": [3.981, 3.971, 3.976], "PBEsol": [3.979, 3.969, 3.974], "LDA": [3.944, 3.93, 3.937]}, "angles_deg": {"r²SCAN+rVV10": [90.9, 90.9, 90.0], "PBEsol": [90.9, 90.9, 90.0], "LDA": [91.0, 91.0, 90.0]}, "volume_per_formula_unit_A3": {"r²SCAN+rVV10": 62.86, "PBEsol": 62.76, "LDA": 61.02}, "mean_polar_shift_of_Hf_along_a_b_c_A": {"r²SCAN+rVV10": [0.0, 0.0, 0.0], "PBEsol": [0.0, 0.0, 0.0], "LDA": [0.0, 0.0, 0.0]}, "mean_angle_at_the_anions_that_join_octahedra_deg": {"r²SCAN+rVV10": 146.2, "PBEsol": 145.9, "LDA": 145.0}, "as_a_film": {"normal_along_a_b_c": [0.71, 0.71, 0.01], "mean_stress_in_the_plane_GPa": {"r²SCAN+rVV10": -0.3, "PBEsol": -0.3, "LDA": -0.4}, "energy_over_the_stress-free_cell_meV_per_formula_unit": {"r²SCAN+rVV10": 9.7, "PBEsol": 9.5, "LDA": 11.1}}, "what_explains_them_in_r²SCAN+rVV10": {"by_element": {"Ca": {"mean_bond_A": 2.441, "shortest_bond_A": 2.325, "coordination": 6.4, "largest_shift_A": 0.28, "mean_PBEsol_born_charge_along_a_b_c_e": [2.46, 2.37, 2.46]}, "Hf": {"mean_bond_A": 2.078, "shortest_bond_A": 2.073, "coordination": 6.0, "largest_shift_A": 0.0, "mean_PBEsol_born_charge_along_a_b_c_e": [5.63, 5.55, 5.63]}, "O": {"largest_shift_A": 0.62, "mean_PBEsol_born_charge_along_a_b_c_e": [-2.7, -2.64, -2.7]}}, "framework's_bonds": {"ideal": 24, "lost": 0, "new": 0}, "valence_edge": {"over_the_mean_potential_at_the_oxygen_cores_eV": 121.5, "elements'_shares": {"O": 0.94, "Hf": 0.05}}, "conduction_edge": {"over_the_mean_potential_at_the_oxygen_cores_eV": 126.5, "elements'_shares": {"Hf": 0.83, "Ca": 0.09, "O": 0.08}}}, "changes": {"from": "perovskite CaHfO₃, stress-free", "1000 over the mean static permittivity": {"r²SCAN+rVV10": -1.7, "PBEsol": -1.9, "LDA": -2.1, "methods_agree_on_the_sign": "yes"}, "the gap, in eV": {"r²SCAN+rVV10": -0.06, "PBEsol": -0.06, "LDA": -0.06, "HSE06": -0.06, "dielectric-dependent hybrid": -0.06, "methods_agree_on_the_sign": "yes"}}, "r²SCAN+rVV10_structure": {"cell_A": [[3.981, -0.006, -4.038], [3.981, -0.006, 3.915], [-0.009, -7.941, 0.124]], "fractional_positions": {"Ca": "0.9518 0.0118 0.5007; 0.0482 0.9882 0.9993; 0.4518 0.4885 0.4985; 0.5482 0.5115 0.0015", "Hf": "0.0000 0.5000 0.7500; 0.0000 0.5000 0.2500; 0.5000 0.0000 0.7500; 0.5000 0.0000 0.2500", "O": "0.0380 0.6045 0.4996; 0.9620 0.3955 0.0004; 0.1994 0.1991 0.6950; 0.5384 0.8955 0.5007; 0.2012 0.1985 0.3058; 0.4616 0.1045 0.9993; 0.2996 0.6990 0.8057; 0.2997 0.6988 0.1956; 0.7004 0.3010 0.6943; 0.8006 0.8009 0.8050; 0.7003 0.3012 0.3044; 0.7988 0.8015 0.1942"}}, "run_times": ["a search with the learned potential PET-MAD, 2 runs (20 atoms): 56 to 80 s each on 16 vCPUs (AMD EPYC, Intel Xeon).", "PBEsol relaxation in VASP, 6 runs (20 atoms): 111 to 194 s each on 16 vCPUs (AMD EPYC, Intel Xeon).", "PBEsol forces on displaced atoms in VASP, 6 runs (20 atoms): 459 to 960 s each on 16 vCPUs (AMD EPYC, Intel Xeon).", "r²SCAN+rVV10 relaxation in VASP, 2 runs (20 atoms): 497 to 703 s each on 16 vCPUs (AMD EPYC).", "PBEsol permittivity and Born charges by perturbation theory in VASP, 3 runs (20 atoms): 519 to 599 s each on 16 vCPUs (AMD EPYC).", "r²SCAN+rVV10 forces on displaced atoms in VASP, 5 runs (20 atoms): 595 to 727 s each on 16 vCPUs (AMD EPYC).", "r²SCAN+rVV10 relaxation under constant forces in VASP (20 atoms): 1,664 s on 16 vCPUs (AMD EPYC).", "r²SCAN+rVV10 levels on a fine mesh in VASP (20 atoms): 349 s on 16 vCPUs (AMD EPYC).", "PBEsol relaxation under constant forces in VASP (20 atoms): 197 s on 16 vCPUs (AMD EPYC).", "PBEsol levels on a fine mesh in VASP, 3 runs (20 atoms): 166 to 204 s each on 16 vCPUs (AMD EPYC).", "LDA relaxation in VASP, 2 runs (20 atoms): 174 to 231 s each on 16 vCPUs (AMD EPYC).", "LDA forces on displaced atoms in VASP, 4 runs (20 atoms): 94 to 669 s each on 16 vCPUs (AMD EPYC, Intel Xeon).", "LDA permittivity and Born charges by perturbation theory in VASP (20 atoms): 547 s on 16 vCPUs (AMD EPYC).", "LDA relaxation under constant forces in VASP (20 atoms): 139 s on 16 vCPUs (Intel Xeon).", "LDA levels on a fine mesh in VASP (20 atoms): 147 s on 16 vCPUs (AMD EPYC).", "HSE06 single point in VASP, 2 runs (20 atoms): 354 to 391 s each on 32 vCPUs (AMD EPYC).", "dielectric-dependent hybrid single point in VASP (20 atoms): 411 s on 32 vCPUs (Intel Xeon)."]}